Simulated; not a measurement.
{"formula": "Tm8Rh5C12", "space_group": "C2/m", "property": "electric field gradients and quadrupole couplings", "method": {"name": "r²SCAN", "program": "our DFT code", "known_error": "In our tests on 74 crystals, 83 quadrupole couplings of various elements lay typically 10% from the measured ones, and within 25% four times in five, though small ones can be far off."}, "notes": ["The gradients are for atoms at rest. Vzz is the tensor's principal value of largest size. A site's number counts its element's sites in the structure's order.", "In our tests on five metals of lanthanides with 4f in the core, each relaxed in both codes, our DFT code's and VASP's gradients at atoms other than the lanthanide and Pt differed by up to a quarter, and small ones and their asymmetries by more.", "The remaining notes are on the crystal's structure and ground state.", "Tm is calculated as trivalent, with its 4f electrons held in the core, so their moment and levels are left out. Its PAW file is pslibrary's, regenerated with an added f projector that was set by agreement with VASP."], "caution": "Some of these results are doubtful; see the notes after them.", "structure": {"cell": {"a": 27.651, "b": 3.46, "c": 7.265, "beta": 94.36}, "sites": [["Tm", "4i", 0.2931, 0, 0.8846], ["Tm", "4i", 0.2999, 0, 0.3922], ["Tm", "4i", 0.4119, 0, 0.1742], ["Tm", "4i", 0.453, 0, 0.7075], ["Rh", "2a", 0, 0, 0], ["Rh", "4i", 0.1104, 0, 0.492], ["Rh", "4i", 0.1159, 0, 0.1243], ["C", "4i", 0.0229, 0, 0.7528], ["C", "4i", 0.0481, 0, 0.6109], ["C", "4i", 0.1586, 0, 0.8702], ["C", "4i", 0.1685, 0, 0.3438], ["C", "4i", 0.2074, 0, 0.8677], ["C", "4i", 0.2168, 0, 0.3653]], "relaxed_in": "r²SCAN", "starting_structure": "a calculated one from the Materials Project"}, "values": {"sites": {"Tm1": {"Vzz_1e21_V_per_m2": null}, "Tm2": {"Vzz_1e21_V_per_m2": null}, "Tm3": {"Vzz_1e21_V_per_m2": null}, "Tm4": {"Vzz_1e21_V_per_m2": null}, "Rh1": {"Vzz_1e21_V_per_m2": -12.8, "asymmetry": 0.35}, "Rh2": {"Vzz_1e21_V_per_m2": -22.1, "asymmetry": 0.31}, "Rh3": {"Vzz_1e21_V_per_m2": 11.5, "asymmetry": 0.42}, "C1": {"Vzz_1e21_V_per_m2": -3.62, "asymmetry": 0.01, "Vzz_axis": "towards a neighbouring C"}, "C2": {"Vzz_1e21_V_per_m2": -4.02, "asymmetry": 0.17, "Vzz_axis": "towards a neighbouring C"}, "C3": {"Vzz_1e21_V_per_m2": -4.17, "asymmetry": 0.0, "Vzz_axis": "along a (towards a neighbouring C)"}, "C4": {"Vzz_1e21_V_per_m2": -4.35, "asymmetry": 0.58, "Vzz_axis": "along a (towards a neighbouring C)"}, "C5": {"Vzz_1e21_V_per_m2": -3.26, "asymmetry": 0.8, "Vzz_axis": "along a (towards a neighbouring C)"}, "C6": {"Vzz_1e21_V_per_m2": -3.43, "asymmetry": 0.45, "Vzz_axis": "along a (towards a neighbouring C)"}}}, "ground_state": {"method": "r²SCAN", "program": "our DFT code", "energy_above_hull_meV_per_atom": 34, "magnetic_order_without_4f_moments": "none"}, "notes_on_the_results": {"notes": ["In 10²¹ V/m², Vzz comes out as −5.81 (asymmetry 0.36) at Tm1, −14.6 (asymmetry 0.02) at Tm2, +8.35 (asymmetry 0.44) at Tm3 and +19.6 (asymmetry 0.21) at Tm4. That isn't given as a value, since the 4f electrons are frozen as a round shell, which leaves out their own gradient.", "By Löwdin's projections, C2's p orbital along the axis of Vzz holds 1.20 electrons, and the two across it 1.01 each on average; C3's p orbital along the axis of Vzz holds 1.18 electrons, and the two across it 1.01 each on average; C4's p orbital along the axis of Vzz holds 1.19 electrons, and the two across it 1.00 each on average. These counts move charge from anions to cations, so they compare only between sites with like neighbours, and to about 0.03 electron. In our tests an imbalance of under 0.2 electron followed the gradient poorly.", "At Rh1, Rh2 and Rh3, a coarser mesh of k-points may change the gradient by up to a quarter, or by 0.04 × 10²¹ V/m² where it is small."]}, "run_times": {"this_property": ["Our DFT code, r²SCAN single point with electric field gradients, 2 runs (25 atoms): 31 s (192 k-points) and 34 s (320 k-points) on 16 vCPUs.", "Our DFT code, r²SCAN single point (25 atoms, 315 k-points): 50 s on 16 vCPUs (AMD EPYC).", "Together these used 31 vCPU-minutes."]}}